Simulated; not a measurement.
{"formula": "InP", "space_group": "P6_3mc", "property": "point defect", "of": {"defect": "C on P's site"}, "method": {"name": "r²SCAN+rVV10 supercell at one k-point, searched from several starting structures in PBEsol, corrected for its size, and set against HSE06's band edges", "program": "VASP 6.6.1, with our DFT code for the band edges and the permittivity, and pydefect 0.10.1 for the correction", "known_error": "Twenty-four acceptors' levels were 0.26 eV from measured ones on average, and mostly too deep; formation energies were 0.5 eV off for Schottky and Frenkel pairs, nearly all in halides, and a like calculation of neutral oxygen vacancies was 0.8 eV off."}, "notes": ["Charges from +1 to −1 were calculated, in a supercell of 48 atoms whose images lie 10.8 Å apart. There, at one mean-value k-point, away from Γ, VASP relaxed eight defect structures with PBEsol, and then, with r²SCAN+rVV10, the best at each charge that the defect held. A relaxation stops, often at its first step in the second functional, once it is predicted to gain under 4 meV more in the first or 8 meV in the second, and that gain is counted. One that runs out of steps may have up to 50 meV left. The size correction (after Kumagai and Oba) uses a static permittivity of 11.8 to 12.5 by axis.", "Only the nearest neighbours are listed, so longer bonds may be left out.", "The remaining notes are on the crystal's structure and ground state.", "The gap in r²SCAN+rVV10 is typically 20 to 30% too narrow, by our tests."], "caution": "Some of these results are doubtful; see the notes after them.", "structure": {"cell": {"a": 4.155, "c": 6.82}, "sites": [["In", "2b", "1/3", "2/3", 0], ["P", "2b", "1/3", "2/3", 0.3745]], "relaxed_in": "r²SCAN+rVV10", "starting_structure": "a calculated one from the Open Quantum Materials Database"}, "values": {"host_band_gap_eV": 1.48, "stable_charges": [0, -1], "transition_levels": [{"charges": "0/-1", "above_valence_band_eV": 0.06, "below_conduction_band_eV": 1.42, "kind": "shallow acceptor"}], "formation_energy_with_fermi_level_at_valence_band_top_eV": {"0": 3.02, "-1": 3.08}, "formation_energy_with_fermi_level_in_mid_gap_eV": 2.34, "growth_for_these_energies": {"favours_the_defect": "most", "chemical_potentials_from_elements_at_0_K_eV": {"C": 0.0, "P": -0.7}, "in_equilibrium_with": ["elemental C", "elemental In"]}}, "measured": ["Measured on InP (F-43m): defect level above the valence band 41.3 meV (for C, acceptor, P site).", "Measured on InP (phase not stated): defect level above the valence band 41.3 meV (for C, 1.8 K, acceptor, on P site, free-bound photoluminescence).", "Measured on InP (phase not stated): defect level above the valence band 41.3 meV, or 0.0413 eV (for C, 1.8 K, acceptor, P site, photoluminescence).", "Measured on InP (F-43m): defect level above the valence band 0.0413 eV (for C, acceptor).", "Measured on InP (F-43m): defect level above the valence band 41.3 meV (for C, acceptor).", "Measured on InP (phase not stated): defect level above the valence band 41.3 meV, or 0.0413 eV (for C, 1.8 K, acceptor, on P site, free-bound photoluminescence)."], "ground_state": {"method": "r²SCAN+rVV10", "program": "our DFT code", "energy_above_hull_meV_per_atom": 0, "magnetic_order": "none"}, "notes_on_the_results": {"notes": ["Aligned by the mean electrostatic potential, HSE06's valence-band top lies 0.22 eV below r²SCAN+rVV10's, and its conduction-band bottom 0.12 eV above r²SCAN+rVV10's, whose gap is 1.14 eV with the supercell's settings. Unless it is said below, a deep level stays put while those edges move, so its depth changes by that edge's shift.", "The level (0/−1) is shallow: no deeper state of its hole was found by a search that began in PBEsol, and a hydrogen-like model with a calculated band mass of 0.63 free-electron masses binds it by roughly 0.06 eV.", "At a charge of −1, it has 4 In at 2.23 Å, where P had 4 In at 2.55 Å.", "With the Fermi level at the valence-band top, the formation energy is 4.13 eV at a charge of +1. By these runs that charge is never stable, and in a larger cell the defect may not keep it.", "Another form of this crystal is 5 meV per atom lower, so this one may be unstable to a distortion that this supercell can't hold."]}, "run_times": {"this_property": ["Our DFT code, r²SCAN single point, 2 runs (4 atoms): 5 s (144 k-points) and 6 s (486 k-points) on 4 vCPUs (AMD EPYC).", "Our DFT code, r²SCAN single point with band energies, 3 runs (4 atoms): from 6 s (245 k-points, bands at 4 k-points) to 9 s (144 k-points, bands at 3 k-points) on 4 vCPUs, summing to 23 s.", "Our DFT code, HSE06 single point (4 atoms, 196 k-points): 13 s on 16 vCPUs (AMD EPYC).", "Our DFT code, r²SCAN DFPT Γ-point phonons, permittivity and Born charges with their ground state (4 atoms, 320 k-points, 847-point k-mesh for the density and further k-points of its own for the field's response): 73 s on 4 vCPUs (AMD EPYC).", "pydefect, finite-size charge corrections, 7 runs: 2 to 3 s each on 4 vCPUs (AMD EPYC), summing to 15 s.", "Its runs, timed or not, include those on the perfect crystal, and any on an element, but not those behind its hull of competing phases."]}}